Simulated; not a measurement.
{"formula": "Sc2TaRh5B2", "space_group": "P4/mbm", "property": "orbital make-up of the electronic states", "method": {"name": "r²SCAN, with Löwdin's projections of the states", "program": "our DFT code", "known_error": "In our tests on 61 crystals, our DFT code and VASP agreed within 0.05 eV on a centre and 1 point on a share nine times in ten, but another choice of orbitals often changes a share by 10 to 60% of itself, and typically moves a centre by 0.1 eV, or by 0.3 for an early metal's d and 0.7 for a metal's p."}, "notes": ["Our DFT code projects the states on free atoms' orbitals, made orthogonal by Löwdin's method, and our own script averages over energy, so counts and shares are approximate.", "A shell's centre is the mean energy of the middle 80% of its filled states, over all its element's atoms, and its marks are the means around their 10% and 90% points. Its count includes its share of the bonds, so a formally empty shell has one too.", "Energies are from the Fermi level, and states are counted down to −12 eV, or −17 for Sc 3d, Ta 5d and B 2p. A shell may have gaps between its marks, so its centre is a mean and needn't be a level. Weight in a distant band can pull a mark far out, and the centre too.", "Densities of states are of both spins, and are converged to about 5%, except beside narrow peaks and in dips. Those at the Fermi level are averaged over about 0.1 eV, so beside a steep edge they take in its tail.", "The rest of the states lies in shells that aren't named, such as most elements' outer s, or in no orbital, as between the atoms. Most metals' empty p shells aren't projected on, so their neighbours' counts and shares take in part of that weight.", "The d shell of Sc is wide enough to take in part of the neighbours' states, so its weight in the filled states and at the Fermi level can be too high.", "These states are calculated without spin–orbit coupling, which would split Ta 5d."], "structure": {"cell": {"a": 9.238, "c": 3.212}, "sites": [["Sc", "4g", 0.1741, 0.6741, 0], ["Ta", "2a", 0, 0, 0], ["Rh", "2c", 0, 0.5, 0.5], ["Rh", "8j", 0.0716, 0.2181, 0.5], ["B", "4g", 0.3799, 0.8799, 0]], "relaxed_in": "r²SCAN", "starting_structure": "a calculated one from the Alexandria database"}, "values": {"filled_shells": {"Sc 3d": {"electrons_per_atom": 1.7, "centre_eV": -3.08, "lower_mark_eV": -6.0, "upper_mark_eV": -0.9}, "Ta 5d": {"electrons_per_atom": 3.7, "centre_eV": -3.65, "lower_mark_eV": -5.7, "upper_mark_eV": -1.2}, "Rh 4d": {"electrons_per_atom": 8.2, "centre_eV": -3.65, "lower_mark_eV": -5.8, "upper_mark_eV": -1.8}, "B 2p": {"electrons_per_atom": 2.5, "centre_eV": -4.63, "lower_mark_eV": -6.6, "upper_mark_eV": -1.4}}, "states_at_the_fermi_level_per_eV_per_atom": 0.31, "mean_states_per_eV_per_atom_in_ranges_from_the_fermi_level": {"−1.5 to 0 eV": 0.34, "−0.3 to 0 eV": 0.24, "0 to 0.3 eV": 0.4, "0 to 1.5 eV": 0.84}, "shares_at_the_fermi_level_percent": {"Rh 4d": 51, "Sc 3d": 15, "B 2p": 10, "Ta 5d": 10, "the rest": 14}, "states_at_the_fermi_level_per_eV_per_atom_of_its_element": {"Sc 3d": 0.24, "Ta 5d": 0.3, "Rh 4d": 0.32, "B 2p": 0.15}}, "ground_state": {"method": "r²SCAN", "program": "our DFT code", "energy_above_hull_meV_per_atom": 21, "magnetic_order": "none"}, "notes_on_the_results": {"notes": ["Within 1.5 eV of the Fermi level the density of states, per eV and atom and averaged over about 0.1 eV, is highest (1.21) at +1.15 eV. Within 1.5 eV of the Fermi level it is lowest (0.21) at −0.30 eV."]}, "run_times": {"this_property": ["Our DFT code, r²SCAN single point with density of states (20 atoms, 176 k-points, 980-point k-mesh for the density of states): 26 s on 16 vCPUs (AMD EPYC)."]}}